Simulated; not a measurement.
{"film": "amorphous In–Ga–Zn oxide (In:Ga:Zn = 1:3:2)", "defect": "one added H", "method": "Plane-wave PAW DFT in VASP 6.6.1, with the potentials In_d, Ga_d_GW, Zn, O and H, at 450 eV, in a periodic amorphous cell of about 72 metal atoms, made self-consistent at the one k-point (¼, ¼, ¼). Each run begins with a rough one in PBEsol, which in a charged cell gives a BRMIX warning, as it starts from neutral atoms. Every run is a single point at a structure that r²SCAN relaxed in our DFT code, in a cell that a learned potential had quenched. A defect's structure is a minimum from a search about one site. It needn't be the lowest there, nor its charge the stable one. The cell has one defect for about 100 O, and a uniform background cancels any charge. Its O are matched to the perfect film's by the least movement, which also names any vacant site, and a distance from the defect is from the nearest of that site and its H. r²SCAN and LAK are meta-GGAs, and HSE06 is a screened hybrid. A quadrupole coupling, as NMR sees it, is C_Q = eQV_zz/h, where V_zz is the largest principal value in size of the electric field gradient at the nucleus, with the atoms at rest and no spin. η is that tensor's asymmetry, from 0 to 1, and near 1 the sign of C_Q means little. Q is 2.85783 for ²H, −25.58 for ¹⁷O, 772 for ¹¹⁵In, 107 for ⁷¹Ga and 122 for ⁶⁷Zn, in mb (Pyykkö, Mol. Phys. 116, 1328, 2018), the last good to 8%. The cores are frozen, so their polarisation is left out. The atoms described are any H, any hydroxyl's O, the nearest metal to any H on metal and, where electrons are trapped, the nearby metal or pair of metals whose spheres gain most s electrons in r²SCAN. Beside an H, those must also match the metals that hold the electrons in our DFT code. If that leaves no O or no metal, the most changed one is added, which is that within 4 Å whose 1s level the defect moves most, up or down. In, Ga and Zn count as bonded to O within 2.65, 2.35 and 2.5 Å, and to H within 2.45, 2.2 and 2.25, and H to O within 1.3.", "film's_making": "The film is modelled by 8 cubic, periodic and stoichiometric cells of 168 atoms, with no surface and no hydrogen of their own. A learned potential cooled each from a melt, at 10 K/ps from 1,900 to 700 K, at no pressure. r²SCAN relaxed the cells to zero pressure, though a cube keeps a shear stress of about 1 GPa, and aged them: it put a vacancy (neutral, and +2) or a proton at each O, or a hydride beside each metal atom, relaxed, undid that and relaxed again, and kept any form that was over 0.04 eV lower with no O–O or metal–metal bond. A wider search can still find lower ones. A sputtered or ALD film isn't made so, and its structure may differ.", "known_errors": "Against PySCF's r²SCAN with all electrons in 11 small molecules, the gradients at In, Ga and Zn were on average 10 to 12% too small with the usual potentials, and 2 to 4% with semicore ones, which free the next s and p shells. With either they were about 4% too small at O, and 3% too large at H. In four cells of amorphous InGaZnO₄, semicore potentials raised In's by 10%, Ga's by 9% and Zn's by 4%. No value here is corrected for that. In five defects' cells with the usual potentials, a cutoff of 600 eV or four k-points moved an element's in r²SCAN by under 1% on average. No larger cell was tried, and no second code has repeated a film.", "lab_check": "Against seven measured couplings of Zn, Ga and O in crystalline oxides and hydroxides, r²SCAN's median miss was 20%, which misses our bar of 15%, LAK's 20% and HSE06's 18%. r²SCAN's were 20 to 26% too small at three Ga, 43% at the one Zn, and up to 17% too large at three O. With semicore potentials, which we tried afterwards, its median miss was 18%. We found none at In or H, or in a film.", "series": "Quadrupole couplings: added H atoms in amorphous In–Ga–Zn oxide (In:Ga:Zn = 1:3:2)", "cell": {"name": "cell 6, site 134", "atoms_with_no_defect": "In12 Ga36 Zn24 O96", "side_Å": 12.77, "film's_density_g/cm³": 5.48}, "charge": "+1", "hydrogen_is": "a hydroxyl", "atoms_within_4_Å_of_the_defect_or_described_below,_by_their_numbers_in_this_cell,_xyz_in_Å": "H 168: 0.00 0.00 0.00; O 99: 0.52 -0.68 -0.47; O 97: -0.71 1.98 0.47; O 139: -0.22 -1.06 2.11; Ga 12: 1.41 -0.09 -2.00; In 6: 1.29 -2.01 1.10; Ga 22: -0.80 2.17 -1.34; O 166: 0.87 1.67 -2.03; O 147: -2.03 0.83 -1.84; Zn 51: 1.18 2.38 1.10; O 134: -2.72 -0.02 1.10; Ga 16: -1.98 -1.40 2.04; Ga 15: -3.23 0.13 -0.65; O 77: 2.75 1.26 1.60; Ga 38: -2.03 2.54 1.71; O 110: 2.63 -2.55 -0.33; Zn 59: -0.28 -2.60 -2.59; O 141: 0.96 -1.27 -3.33", "nuclei": [{"nucleus": "²H of atom 168", "is": "a hydroxyl's H", "neighbours_(and_how_many_O_each_metal_has)": "nearest O at 0.975 and 2.15 Å; its O has Ga at 1.87 Å (4 O), In at 2.20 Å (5 O)", "C_Q_MHz": {"r²SCAN": 0.265, "LAK": 0.264, "HSE06": 0.266}, "η": {"r²SCAN": 0.06, "LAK": 0.07, "HSE06": 0.06}}, {"nucleus": "¹⁷O of atom 99", "is": "a hydroxyl's O", "neighbours_(and_how_many_O_each_metal_has)": "Ga at 1.87 Å (4 O), In at 2.20 Å (5 O); H at 0.975 Å", "from_the_defect_Å": 0.97, "in_the_perfect_film": "Ga at 1.83 Å (4 O), Zn at 2.03 Å (5 O), In at 2.14 Å (5 O)", "moved_from_there_Å": 0.73, "in_the_perfect_film_in_r²SCAN": {"C_Q_MHz": 4.91, "η": 0.35}, "C_Q_MHz": {"r²SCAN": -6.21, "LAK": -6.33, "HSE06": -6.28}, "η": {"r²SCAN": 0.78, "LAK": 0.67, "HSE06": 0.82}}, {"nucleus": "⁶⁷Zn of atom 59", "is": "the most changed metal within 4 Å", "neighbours": "O at 1.93, 1.97, 2.04 and 2.16 Å; nearest metal Zn at 2.68 Å", "from_the_defect_Å": 3.68, "in_the_perfect_film": "O at 1.97, 2.03, 2.17, 2.17 and 2.27 Å; nearest metal Zn at 2.74 Å", "moved_from_there_Å": 0.27, "in_the_perfect_film_in_r²SCAN": {"C_Q_MHz": 22.6, "η": 0.26}, "C_Q_MHz": {"r²SCAN": 21.8, "LAK": 22.2, "HSE06": 22.2}, "η": {"r²SCAN": 0.95, "LAK": 0.93, "HSE06": 0.98}}], "other_atoms_within_4_Å": {"columns": "the atom (and its neighbours), its distance from the defect in Å, C_Q in MHz in the perfect film in r²SCAN, the same here in r²SCAN, LAK and HSE06, and η here in r²SCAN", "rows": ["O 97 (Ga2Zn) 2.15 6.20 5.42 5.16 5.55 0.52", "O 139 (In2Ga) 2.37 4.12 3.66 3.37 3.86 0.66", "Ga 12 (4 O) 2.44 21.6 -17.6 -17.5 -18.3 0.67", "In 6 (5 O) 2.63 -380 -347 -346 -367 0.04", "Ga 22 (4 O) 2.68 11.3 13.0 13.1 13.8 0.81", "O 166 (Ga2Zn) 2.77 -4.38 -4.50 -4.32 -4.66 0.94", "O 147 (Ga3) 2.87 5.90 5.59 5.13 5.82 0.33", "Zn 51 (4 O) 2.87 14.2 13.8 14.0 14.1 0.24", "O 134 (Ga2Zn) 2.93 -4.50 -4.50 -4.31 -4.65 0.74", "Ga 16 (4 O) 3.17 -15.7 -14.8 -14.8 -15.4 0.92", "Ga 15 (4 O) 3.29 15.2 13.3 13.4 13.9 0.55", "O 77 (InGaZn) 3.42 5.34 5.39 4.98 5.64 0.17", "Ga 38 (4 O) 3.68 22.7 22.4 22.5 23.0 0.54", "O 110 (InGaZn) 3.68 5.64 5.82 5.42 6.02 0.57", "O 141 (GaZn2, was GaZn3) 3.69 3.66 4.09 3.92 4.20 0.27"]}, "run_times": ["r²SCAN ground state, with core levels and field gradients, in VASP, 2 runs (168 to 169 atoms): 783 to 1,169 s each on 16 vCPUs (AMD EPYC).", "LAK ground state, with core levels and field gradients, in VASP (169 atoms): 1,249 s on 16 vCPUs (AMD EPYC).", "HSE06 ground state, with core levels and field gradients, in VASP (169 atoms): 3,366 s on 16 vCPUs (AMD EPYC)."]}